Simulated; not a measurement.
{"property": "core-level binding energies and their shifts (XPS)", "surface": "hydroxylated α-Al₂O₃(0001), with 15.3 bridging OH per nm²", "species": "What this step leaves on the surface.", "step": "Later ligand exchange, on hydroxylated α-Al₂O₃(0001), with 15.3 bridging OH per nm²: first SiH(NMe₂)₃ binds at O–H and loses NMe₂ as HNMe₂; and in this step the grafted group loses NMe₂ as HNMe₂ to another O–H", "equation": "O–H* + O–SiH(NMe₂)₂* → (O)₂SiH(NMe₂)* + HNMe₂", "notation": "A star marks what is bound to the surface. The atoms before a grafted atom count the surface's hydrogens that its ligands have taken, and it may be bonded to more. NMe₂ is dimethylamido.", "molecules": ["SiH(NMe₂)₃, tris(dimethylamino)silane (3DMAS)", "HNMe₂, dimethylamine"], "structure_from": "r²SCAN+rVV10 in our DFT code relaxed it, after a search with a learned potential. Nothing here shows that the step occurs, and the product may have lower forms.", "series": ["Core levels after a step on several surfaces: first SiH(NMe₂)₃ binds at X–H and loses NMe₂ as HNMe₂; and in this step the grafted group loses NMe₂ as HNMe₂ to another X–H, changing the surface", "Core levels after a step on hydroxylated α-Al₂O₃(0001), with 15.3 bridging OH per nm²: first SiHL₃ binds at O–H and loses L as HL; and in this step the grafted group loses L as HL to another O–H, changing the ligand L", "Core levels after a step on hydroxylated α-Al₂O₃(0001), with 15.3 bridging OH per nm²: first a precursor of Si binds at O–H and loses NMe₂ as HNMe₂; and in this step the grafted group loses NMe₂ as HNMe₂ to another O–H, changing the rest of the precursor", "Core levels after a step on hydroxylated α-Al₂O₃(0001), with 15.3 bridging OH per nm²: SiH(NMe₂)₃ loses one NMe₂ after another, the first as it arrives from the gas, changing the number of ligands already lost"], "slab": "The slab was cut from the bulk crystal, with 4 Al–O₃–Al layers, of which the lowest is held. Each outer Al was replaced by three H. Its back is bare and relaxed. Here its cell has 49 Al, 84 O, 26 H, Si, 2 C and N in all, on 1.37 nm², which makes 0.73 of the added species per nm².", "definition": "A binding energy is the energy that takes one electron out of that atom's core shell, with the other electrons relaxed and the nuclei held, as in the main line of an X-ray photoelectron spectrum (XPS). It counts from the clean face's vacuum level, with the substrate's own lines held where they are on the clean face, as spectra are aligned in practice. A measured spectrum counts from the sample's Fermi level, and so lies several eV lower, so it's the distances between the lines here, the substrate's included, that compare with one. A shift is this line less the other, so that a positive one is a higher binding energy. Its initial-state part is the change in the depth of the shell's Kohn–Sham level without a hole, and its final-state part is the rest, which is negative where the hole is better screened. Satellites, multiplets and vibrations are left out.", "method": "Plane-wave PAW DFT in VASP 6.6.1, in r²SCAN, HSE06 and PBEsol, all on that one structure, with a cutoff of 450 eV, real-space projectors, Gaussian smearing of 0.05 eV, the Γ point, and the Coulomb kernel cut off across the vacuum. The PAW files are Al_GW, O, H, Si_GW, C and N_GW. Each energy is the difference of two self-consistent total energies, with and without the hole (ΔSCF). The hole is spherical and has no spin, and the rest of the core is frozen. The runs have no spin. The electron leaves the slab. Our own classical correction turns the thin slab, with a hole in every cell, into a thick solid with one hole. It treats the hole as a charge in a layered dielectric (after Komsa and Pasquarello, Phys. Rev. Lett. 110, 095505, 2013), whose permittivity is the slab's own answer to a field in r²SCAN. With a hole the bands' fillings are held, with few or no empty bands, so VASP's warnings of too few bands and of their order are expected. The energy is minimised until a step gains under 3 meV, or for at most 16 steps (twice, if those still gain over 30), in PBEsol from the ground state's orbitals, and then in each other functional from the last one's. That aims at the state which grows out of the ground state, though where the hole pulls an empty level down, electrons can drift into it. Charges are Bader's, from critic2, and count the hole's own. They're only a rough guide to a shift, since a hole makes its atom's basin swell, and the border between two atoms of one element moves easily. So a species' gain of Bader electrons overstates what the hole draws from the slab, most of all where its atom is bonded to the surface. A bond here is a distance within about 0.4 Å of the sum of two covalent radii. For H that is 0.3 Å, so a line's fragment may be named without an H that bridges to the surface.", "scale": "The calculation gives only differences, so each functional is made to match one measured line of each element, which no shift depends on: Si 2p3/2 at 107.1 eV in SiH4 gas (our estimate from the 107.3 eV that Ozaki et al., 2016 give for Si 2p, which we take for the doublet's centre); N 1s at 405.52 eV in NH3 gas (as given by Jana and Herbert, 2023); C 1s at 290.84 eV in CH4 gas (as given by Wang and Chong, 2025); O 1s at 539.9 eV in H2O gas (as given by Ozaki et al., 2016); Al 2p3/2 at 72.7 eV from the Fermi level in aluminium (as given by Preobrajenski et al., 2021), with HSE06 made to match r²SCAN on AlCl3 gas instead. ", "known_errors": "Our lab check was on OH, water and small molecules on oxides, half of them on TiO₂. r²SCAN missed 14 measured shifts between two lines of one element in one sample by 0.30 eV on average, or 11% of their mean size (HSE06 by 0.31 eV and PBEsol by 0.29 eV), and by 1.1 at most, and had the right sign in 14 of the 14 of 0.2 eV or more. It missed 4 distances between lines of unlike elements by 0.34 eV on average, or 0.16% (HSE06 by 0.26 eV and PBEsol by 0.53 eV), and by 0.5 at most. That met our own marks. It had no case like this one, with such a species on this sort of substrate, so these values' errors may be larger. The scale of Al is set in a metallic crystal, and carries over to other materials less well. On such scales r²SCAN's binding energies of gases were off from measurements by -0.1 to +0.1 eV for Sn, -1.2 to -0.3 eV for Ti, -1.1 to -0.3 eV for Cr, +0.3 to +0.4 eV for Fe and +0.2 to +0.9 eV for Co (at most 0.3%), and no other element was tested. A distance between such a line and another element's has that error too, and shifts between like compounds should be surer. On the molecules by which we chose the PAW files, r²SCAN's shifts differed on average from those of all-electron PySCF, whose whole core relaxes, by 0.18 eV for Si (7%; 6 molecules; 0.11 eV in the final-state part alone), 0.04 eV for N (1%; 8 molecules; 0.02 eV in the final-state part alone), 0.05 eV for C (1%; 10 molecules; 0.03 eV in the final-state part alone), 0.03 eV for O (2%; 8 molecules; 0.05 eV in the final-state part alone) and 0.15 eV for Al (6%; 6 molecules; 0.09 eV in the final-state part alone). In tests on a few insulators and semiconductors, a line moved by 0.03 eV on average and 0.16 at most with the holes twice as far apart, at the same coverage (21 holes, in PBEsol); by 0.03 eV on average and 0.10 at most with a thicker slab (9 holes, in PBEsol); by 0.01 eV on average and 0.08 at most with a finer k-mesh (15 holes, in PBEsol); by 0.03 eV on average and 0.13 at most with a cutoff of 600 eV and exact projectors (9 holes, in r²SCAN). Between our thin slabs of one compound, the distance of the substrate's own lines from each other varies by up to about 0.4 eV (0.7 in SrTiO₃). No shift of a surface species from a free molecule was checked against measurements, and such a one also has the error of the face's vacuum level. The lines are for this coverage, and include the field of the species in the other cells. In three PBEsol tests outside metals, a quarter of the coverage moved a line by 0.14 to 0.37 eV, or 14 to 27% of the species' change to the vacuum level. A line also depends on its structure: bonds 0.02 Å shorter moved one molecule's Hf 4f by 0.22 eV.", "doubts_on_the_structure": ["Each line's atom is described by its bonds in the structure that was used."], "substrate": {"about": "Its own lines are of a hole on one atom near the clean slab's middle, which is only 4 Å under its outermost atoms, moved by their initial-state shifts to the mean of that element's atoms there.", "binding_energy_eV": {"Al 2p3/2": {"r²SCAN": 77.52, "HSE06": 77.42, "PBEsol": 77.28}, "O 1s": {"r²SCAN": 534.24, "HSE06": 534.16, "PBEsol": 534.34}}, "standard_deviation_of_those_atoms'_levels_in_r²SCAN_eV": {"Al": 0.13, "O": 0.04}, "electronic_permittivity_in_the_slab's_middle_in_r²SCAN": 3.1, "change_of_the_vacuum_level_from_the_clean_face's_in_r²SCAN_eV": 0.24}, "lines": [{"line": "Si 2p3/2", "atom": "Si1", "which_is": "Si in C2H7NSi, bonded to H and N, and to 2 O of the surface", "atoms_like_it_with_itself": 1, "bond_lengths_ang": {"H": [1.49], "N": [1.79], "surface O": [1.63, 1.64]}, "height_over_the_clean_face's_outermost_heavy_atom_ang": 0.9, "binding_energy_eV": {"r²SCAN": 105.62, "HSE06": 105.64, "PBEsol": 105.49}, "shifts": [{"from": "free SiH(NMe2)3's Si bonded to H and 3 N", "eV": {"r²SCAN": -0.54, "HSE06": -0.56, "PBEsol": -0.6}, "initial-state_part_in_r²SCAN_eV": 0.15, "final-state_part_in_r²SCAN_eV": -0.69}], "in_r²SCAN": {"bader_charge_without_and_with_the_hole_e": [3.04, 2.9], "species'_gain_of_bader_electrons_with_the_hole": 0.48, "correction_for_the_hole's_images_already_included_eV": 2.35}}, {"line": "N 1s", "atom": "N2", "which_is": "N in C2H7NSi, bonded to 2 C and Si", "atoms_like_it_with_itself": 1, "bond_lengths_ang": {"C": [1.45, 1.46], "Si": [1.79]}, "hydrogen_bonds": ["accepted from O, 1.71 Å from the H"], "height_over_the_clean_face's_outermost_heavy_atom_ang": 2.1, "binding_energy_eV": {"r²SCAN": 402.46, "HSE06": 402.49, "PBEsol": 402.62}, "shifts": [{"from": "free SiH(NMe2)3's N bonded to 2 C and Si", "eV": {"r²SCAN": -1.29, "HSE06": -1.3, "PBEsol": -1.29}, "initial-state_part_in_r²SCAN_eV": -0.49, "final-state_part_in_r²SCAN_eV": -0.8}], "in_r²SCAN": {"bader_charge_without_and_with_the_hole_e": [-1.47, -1.31], "species'_gain_of_bader_electrons_with_the_hole": 0.17, "correction_for_the_hole's_images_already_included_eV": 2.51}}, {"line": "C 1s", "atom": "C3", "which_is": "C in C2H7NSi, bonded to 3 H and N", "atoms_like_it_with_itself": 2, "bond_lengths_ang": {"H": [1.09, 1.09, 1.1], "N": [1.46]}, "height_over_the_clean_face's_outermost_heavy_atom_ang": 2.9, "binding_energy_eV": {"r²SCAN": 289.76, "HSE06": 289.77, "PBEsol": 289.73}, "shifts": [{"from": "free SiH(NMe2)3's C bonded to 3 H and N", "eV": {"r²SCAN": -1.37, "HSE06": -1.37, "PBEsol": -1.39}, "initial-state_part_in_r²SCAN_eV": -0.61, "final-state_part_in_r²SCAN_eV": -0.76}], "in_r²SCAN": {"bader_charge_without_and_with_the_hole_e": [0.39, -0.74], "species'_gain_of_bader_electrons_with_the_hole": 0.12, "range_of_the_like_atoms'_initial-state_shifts_from_this_one_eV": [0.0, 0.25], "correction_for_the_hole's_images_already_included_eV": 2.59}}, {"line": "O 1s", "atom": "O4", "which_is": "surface O bonded to 2 Al, and to Si of the species", "atoms_like_it_with_itself": 2, "bond_lengths_ang": {"Al": [1.83, 2.01], "species Si": [1.63]}, "height_over_the_clean_face's_outermost_heavy_atom_ang": 0.0, "binding_energy_eV": {"r²SCAN": 535.05, "HSE06": 534.96, "PBEsol": 535.1}, "shifts": [{"from": "the substrate's own line", "eV": {"r²SCAN": 0.81, "HSE06": 0.8, "PBEsol": 0.76}, "initial-state_part_in_r²SCAN_eV": 0.44, "final-state_part_in_r²SCAN_eV": 0.37}], "in_r²SCAN": {"bader_charge_without_and_with_the_hole_e": [-1.64, -0.93], "range_of_the_like_atoms'_initial-state_shifts_from_this_one_eV": [0.0, 0.13], "correction_for_the_hole's_images_already_included_eV": 2.24}}], "agreement_of_the_functionals": {"shifts_whose_sign_they_agree_on": 4, "shifts_whose_sign_they_disagree_on": 0, "their_mean_span": "0.03 eV, or 3% of the shifts' mean size"}, "clean_face's_top_atoms'_binding_energies_in_r²SCAN_eV": ["O bonded to H and 2 Al, 0.0 Å deep: 535.89", "O bonded to 4 Al, 2.2 Å deep: 534.48"], "structure": {"about": "In Å, with z along the outward normal. The atoms with lines are numbered, and the rest of the species and the slab's nearest atoms follow.", "cell_ang": [[12.576, 0.0, 0.0], [-6.288, 10.891, 0.0], [0.0, 0.0, 21.0]], "atoms": ["Si1 0.00 0.00 0.00", "N2 0.30 -1.28 1.22", "C3 1.51 -1.07 1.99", "O4 1.35 0.00 -0.90", "H -0.27 1.09 0.99", "C -0.85 -1.51 2.09", "H 2.37 -1.02 1.32", "H 1.67 -1.90 2.68", "H 1.47 -0.14 2.59", "H -0.67 -2.39 2.72", "H -1.05 -0.66 2.76", "H -1.74 -1.69 1.49", "O -1.30 -0.50 -0.86", "H 0.60 -2.33 -0.10", "Al 2.52 1.08 -1.81", "H -0.28 2.63 -0.16", "Al 1.68 -1.54 -2.16", "O -0.37 2.22 -1.02", "H -1.72 -3.45 -0.14", "O 3.05 -2.04 -0.95", "O 0.52 -2.55 -1.07", "H -2.65 1.31 -0.08", "O 2.83 -0.36 -3.07", "H 3.77 -1.40 -0.90", "O 1.19 1.57 -3.10", "O 0.10 -1.08 -3.11", "O 2.15 2.63 -0.94", "O 4.08 0.62 -0.99", "H -3.84 -0.62 -0.06", "O -2.15 -3.16 -0.95", "Al -1.02 -2.05 -1.86", "H 4.22 0.82 -0.07", "O -3.01 1.52 -0.94", "O -3.95 -0.91 -0.97", "Al -0.11 0.56 -3.95", "Al 0.80 3.17 -2.21"]}, "run_times": ["the ground state of a slab in VASP, in PBEsol and then r²SCAN and then HSE06, with its answer to a field (163 atoms): 1,459 s on 16 vCPUs (Intel Xeon).", "a core hole of a slab in VASP, in PBEsol and then r²SCAN and then HSE06, 4 runs (163 atoms): 763 to 1,245 s each on 16 vCPUs (AMD EPYC, Intel Xeon)."]}